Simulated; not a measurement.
{"formula": "LaRhPdSn", "space_group": "P-3m1", "property": "plasma frequency and Fermi velocity", "method": {"name": "r²SCAN", "program": "The DFT code and BoltzTraP2 26.3.1", "known_error": "In our tests on 28 metals, its plasma frequencies missed the measured ones by 13% in the median and were mostly too high, most of all in the magnets Fe and FeSn, at 1.7 and 2.6 times the measured."}, "notes": ["BoltzTraP2 interpolated the bands from 1030 irreducible k-points. The sums over the Fermi surface are at 300 K, without spin–orbit coupling. The plasma frequency is Drude's, unscreened. All electrons are taken to have one mean free path λ, which isn't calculated. Correlations that make electrons heavier are left out."], "structure": {"cell": {"a": 4.586, "c": 9.549}, "sites": [["La", "2d", "1/3", "2/3", 0.2406], ["Rh", "2d", "1/3", "2/3", 0.9318], ["Pd", "2d", "1/3", "2/3", 0.5703], ["Sn", "1a", 0, 0, 0], ["Sn", "1b", 0, 0, 0.5]], "relaxed_in": "r²SCAN", "starting_structure": "a calculated one from the Open Quantum Materials Database"}, "values": {"plasma_frequency_eV": 4.5, "rms_fermi_velocity_1e5_m_per_s": 5.06, "resistivity_times_mean_free_path_1e-16_ohm_m2": 13.9, "lowest_plasma_frequency_eV": 3.06, "highest_plasma_frequency_eV": 5.06, "resistivity_times_mean_free_path_along_best_axis_1e-16_ohm_m2": 11.3, "resistivity_times_mean_free_path_along_worst_axis_1e-16_ohm_m2": 25.2}, "ground_state": {"method": "r²SCAN", "program": "dft", "energy_above_hull_meV_per_atom": 43, "magnetic_order": "none"}, "notes_on_the_results": {"notes": ["The plasma frequency is 5.06 eV in the ab plane and 3.06 along c, with a root mean square of 4.50. On their own k-mesh, these sums have 0.66 states per eV and atom at the Fermi level.", "The resistivity times λ is 11.3 × 10⁻¹⁶ Ω m² in the ab plane and 25.2 along c, with a harmonic mean of 13.9."]}, "run_times": {"this_property": ["r²SCAN single point with band energies (8 atoms, 300 k-points, bands at 58 k-points): 21 s on 4 vCPUs (AMD EPYC).", "r²SCAN single point with band energies, 6 runs (8 atoms, 300 k-points): from 8 s (bands at 144 k-points) to 30 s (bands at 1,030 k-points) on 16 vCPUs, summing to 1.9 min.", "BoltzTraP2, band interpolation and Boltzmann transport, 4 runs (8 atoms, 6 bands): from 9 s (58 irreducible k-points) to 17 s (1,030 irreducible k-points) on 4 vCPUs (AMD EPYC), summing to 47 s.", "Together these used 35 vCPU-minutes."]}}